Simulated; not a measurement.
{"formula": "BaAs2O6", "space_group": "C2/c", "property": "doping limits", "method": {"name": "r²SCAN supercells of the charged native defects, at one k-point, corrected for their size, and set against HSE06's band edges", "program": "VASP 6.6.1, with our DFT code for the band edges and the permittivity, and pydefect 0.10.1 for the correction", "known_error": "Where two crystals' limits differed by 0.75 eV or more, the one with the lower value had reached the higher measured carrier density in 26 of 26 p-type pairs, mostly against three oxides, and 36 of 47 n-type ones, and in wide gaps the limits can be too hopeful by 0.7 eV or more."}, "notes": ["The limits are from vacancies of Ba, As and O; interstitial Ba, As and O; the antisites O on Ba, O on As, Ba on O, As on O and As on Ba. Net charges are in brackets, with any spin. With its electrons paired, each is taken at its usual charges, or, if it has none, at growing charges of both signs, up to one that is too great for it, and beyond 4 only as far as its ions' full charges lead. Unpaired electrons are tried where one of those states has a level for them. A listed state needn't be the defect's stable one anywhere in the gap, and at a high charge may include carriers that the host traps beside it. The supercell has 72 atoms, and its images lie 9.8 Å apart. There, at one mean-value k-point, away from Γ, VASP relaxed 117 defect structures with PBEsol, and then, with r²SCAN, each defect's best at each charge that it held. A relaxation stops, often at its first step in the second functional, once it is predicted to gain under 4 meV more in the first or 8 meV in the second, and that gain is counted. One that runs out of steps may have up to 50 meV left. The size correction (after Kumagai and Oba) uses a static permittivity of 9.1 to 10.0 by axis.", "A limit is the Fermi level at which the first of these native defects costs nothing, and says nothing of whether a dopant dissolves or is shallow.", "The remaining notes are on the crystal's structure and ground state.", "A real form can lie above another if it is made at high pressure or temperature. DFT can also misrank two forms, as r²SCAN puts rutile above anatase, and hcp Co above bcc.", "The gap in r²SCAN is typically 20 to 30% too narrow, by our tests."], "caution": "Some of these results are doubtful; see the notes after them.", "values": {"host_band_gap_eV": 5.0, "p_type_limit_above_valence_band_eV": 1.33, "n_type_limit_below_conduction_band_eV": 0.84, "growth_for_these_limits": "the best for each doping", "are_only_lower_bounds": true}, "structure": {"cell": {"a": 7.358, "b": 17.848, "c": 4.991, "beta": 128.47}, "sites": [["Ba", "4e", 0, 0.1442, 0.25], ["As", "4e", 0, 0.5344, 0.25], ["As", "4e", 0, 0.6878, 0.25], ["O", "8f", 0.1443, 0.2678, 0.6459], ["O", "8f", 0.1776, 0.4695, 0.6059], ["O", "8f", 0.1834, 0.3844, 0.0374]], "relaxed_in": "r²SCAN", "starting_structure": "a calculated one from the Materials Project"}, "ground_state": {"method": "r²SCAN", "program": "our DFT code", "energy_above_hull_meV_per_atom": 10, "magnetic_order": "none"}, "notes_on_the_results": {"notes": ["Aligned by the mean electrostatic potential, HSE06's valence-band top lies 0.79 eV below r²SCAN's, and its conduction-band bottom 0.42 eV above r²SCAN's, whose gap is 3.80 eV with the supercell's settings. The chemical potentials are bounded by the crystal's competing phases, calculated in our DFT code with r²SCAN at 0 K, and by O₂ at 1000 K and 1 bar, with free energies from CODATA and the NIST-JANAF tables. Any lower form of its own formula is ignored.", "p-type limit: 1.33 eV, counted from the valence-band top into the gap. With the Fermi level there, the O vacancy (2+) costs nothing. This is in the growth that favours p-type doping most, with chemical potentials, counted from the elements at 0 K, of −6.83 eV for Ba, −1.85 eV for As and −1.10 eV for O, in equilibrium with O₂ gas at 1000 K and 1 bar and solid Ba₂As₂O₇ from the Materials Project.", "In that growth, with the Fermi level at the valence-band top, the formation energies, in the order in which the donors would pin it, are −2.66 eV for the O vacancy (2+), −2.98 eV for As on O (4+, spin 1/2), −3.52 eV for interstitial As (5+), −0.69 eV for As on Ba (+), −3.43 eV for As on O (5+), −1.99 eV for As on O (3+), −1.96 eV for interstitial As (3+), −2.57 eV for interstitial As (4+, spin 1/2), −1.52 eV for Ba on O (4+), −0.10 eV for the O vacancy (+, spin 1/2), −0.18 eV for interstitial Ba (2+), 0.05 eV for Ba on O (3+, spin 1/2), 0.23 eV for interstitial As (2+, spin 1/2), 0.44 eV for As on O (2+, spin 1/2), 1.66 eV for Ba on O (2+), 5.19 eV for O on As (3+), 2.32 eV for As on O (+) and 6.03 eV for O on As (2+, spin 1/2). For O on Ba (2+), O on As (+), a lower form of Ba on O (4+), a lower form of As on O (5+) and As on O (7+) there is only a rough estimate from PBEsol, by which each would pin the Fermi level later. Around the O vacancy (2+), its 2 nearest As (at first 1.77 to 1.89 Å away) move by 0.3 to 0.7 Å outwards.", "n-type limit: 0.84 eV, counted from the conduction-band bottom into the gap. With the Fermi level there, the Ba vacancy (2−) costs nothing. This is in the growth that favours n-type doping most, with chemical potentials, counted from the elements at 0 K, of −6.49 eV for Ba, −1.00 eV for As and −1.44 eV for O, in equilibrium with solid Ba₂As₂O₇ from the Materials Project and solid As₂O₃ from the Materials Project.", "In that growth, with the Fermi level at the conduction-band bottom, the formation energies, in the order in which the acceptors would pin it, are −1.68 eV for the Ba vacancy (2−), −1.56 eV for interstitial O (2−), −3.40 eV for the As vacancy (5−), −1.79 eV for the As vacancy (4−, spin 1/2), −0.58 eV for O on As (5−), −0.38 eV for O on As (4−, spin 1/2), −0.33 eV for O on Ba (4−), 1.01 eV for O on Ba (3−, spin 1/2), 1.48 eV for O on Ba (2−), 2.27 eV for O on As (3−), 0.96 eV for interstitial O (−, spin 1/2), 3.41 eV for O on As (2−, spin 1/2), 4.02 eV for Ba on O (2−), 2.64 eV for the Ba vacancy (−, spin 1/2), 3.40 eV for As on O (−), 3.77 eV for O on Ba (−, spin 1/2), 5.54 eV for Ba on O (−, spin 1/2) and 6.23 eV for O on As (−). For O on As (7−), a lower form of Ba on O (2−), Ba on O (4−) and As on O (3−) there is only a rough estimate from PBEsol, by which each would pin the Fermi level later. Around the Ba vacancy (2−), its 8 nearest O (at first 2.70 to 2.85 Å away) move about 0.05 Å outwards.", "HSE06 often falls short in a gap this wide. DD-RSH-CAM, a hybrid whose exact exchange follows the crystal's screening in r²SCAN, puts the band edges 7.2 eV apart, by our DFT code and without spin–orbit coupling. In oxides that is often 0.5 eV or more too wide. With its edges in place of HSE06's, the same defects would give a p-type limit of 2.77 eV and an n-type limit of 1.56 eV. That can't be trusted across so large a difference, but the limits from HSE06 are probably too hopeful.", "O on Ba (4+), As on Ba (3+) and As on Ba (2+) are left out, since each doesn't hold that charge here, and takes electrons from the valence band or from distant atoms. Whether a defect holds a charge was tested only in PBEsol or r²SCAN, so a state that is left out might be held with the Fermi level between r²SCAN's band edge and HSE06's. A hole or an electron in a wide orbital that is made of a band's own states is taken to move with that band's edge from r²SCAN to HSE06. The formation energies above include that change, which is 0.79 eV for the Ba vacancy (−, spin 1/2).", "A self-trapped electron in the perfect crystal, which isn't counted here, costs nothing with the Fermi level 0.84 eV below the conduction-band bottom, so by this method it pins the Fermi level there first.", "The remaining notes are on the crystal's structure and ground state.", "The crystal lies 10 meV per atom above another structure of this formula, one built by analogy with a form of SrAs₂O₆, in space group P6_3/mcm."]}, "run_times": {"this_property": ["Our DFT code, r²SCAN single point (18 atoms, 36 k-points): 9 s on 4 vCPUs (AMD EPYC).", "Our DFT code, HSE06 single point (18 atoms, 24 k-points): 38 s on 16 vCPUs (AMD EPYC).", "Our DFT code, r²SCAN single point with band energies (18 atoms, 72 k-points, bands at 4 k-points): 16 s on 4 vCPUs (AMD EPYC).", "Our DFT code, r²SCAN DFPT Γ-point phonons, permittivity and Born charges with their ground state (18 atoms, 36 k-points, further k-points of its own for the field's response): 40 s on 16 vCPUs (AMD EPYC).", "pydefect, finite-size charge corrections, 153 runs: 2 to 4 s each on 4 vCPUs, summing to 5.9 min.", "Our DFT code, r²SCAN DFPT permittivity and Born charges with their ground state (18 atoms, 36 k-points, further k-points of its own for the field's response): 17 s on 16 vCPUs (AMD EPYC).", "Our DFT code, RPA@r²SCAN dielectric matrix at one q-point with its ground state (18 atoms, 3 k-points, 1,070 empty bands, 150 eV screening cutoff): 24 s on 16 vCPUs (AMD EPYC).", "Our DFT code, DD-RSH-CAM single point (18 atoms, 24 k-points): 54 s on 16 vCPUs (AMD EPYC).", "Its runs, timed or not, include those on the perfect crystal, and any on an element, but not those behind its hull of competing phases."]}}